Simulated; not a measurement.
{"property": "capture of carriers at a defect's level", "host": "α-Al₂O₃", "formula": "Al2O3", "space_group": "R-3c", "defect": "Zn on a site of Al next to a vacancy of Al", "symbol": "Zn_Al–v_Al", "level": "(-2/-3)", "method": "Every value is calculated by DFT, and not measured, in our plane-wave PAW DFT code. Each is under its method's name: the screened hybrid HSE06; DD-r²SCAN, which is r²SCAN with a share of 1/ε∞ = 0.322 of unscreened exact exchange; the middle-range hybrid HISS; or plain r²SCAN, whose gap is too narrow. The cell has 190 sites, on r²SCAN's lattice, with one mean-value k-point and smooth cutoffs centred on 510 eV (HSE06 and HISS) and 540 eV (DD-r²SCAN and r²SCAN). Each charge's start came from a search of many sites, shapes and spins in r²SCAN and HSE06, on an earlier build. HSE06 relaxed those starts. To find two states that a downhill path joins, one charge's structure is then given the other charge and relaxed. Each method relaxed both states at those spins, and followed each along the line through the minima, with closed shells kept unpolarised. Lower electronic states were searched for at both minima's structures, and not at the other points. The points take a looser SCF tolerance than the default, which moved a test's energy by under 0.2 meV. Where the carrier leaves its orbital on the defect, the difference of the two curves is extended as a straight line. Levels have Kumagai and Oba's correction (Phys. Rev. B 89, 195205), and count from that method's own band edges. The ions beyond the cell are added, as a second vibration that a point charge displaces, to the relaxation energies, Huang–Rhys factors, light, barriers and cross-sections. Cross-sections follow Alkauskas, Yan and Van de Walle (Phys. Rev. B 90, 075202), on each method's anharmonic curves. All take HSE06's electron–phonon coupling with the bands within 26 meV of the edge, uncorrected for the cell's charge, and a point charge's Sommerfeld factor at HSE06's harmonic mean mass. That analysis is by our own code. There is no spin–orbit coupling, dispersion term, vibrational entropy or narrowing of the gap by vibrations.", "lab_check": {"result": "This kind missed most of the marks that were set before it was compared with measurements. Only its levels passed. The figures are HSE06's, mostly for Si, Ge and GaN, and no gate oxide or silicon nitride was checked.", "levels": "Passed in HSE06 and DD-r²SCAN, and missed in the other two. 55 of 57 were found, and missed by 0.13 eV on average (10% of the gap), and by up to 0.67. DD-r²SCAN's missed by 0.13, HISS's by 0.18 and r²SCAN's by 0.28. Differences within a host missed by 0.14 eV, which is 90% of their mean size, though those over 0.2 eV had the right sign in 93% of pairs. The only three in oxides (Ga₂O₃ and ZnO) were all about 0.4 eV too shallow (34 to 71% of their depth). HSE06's gaps of GaN and AlN are 8% too narrow, and the other hybrids' 5 to 16% too wide. Oxides' gaps may be further off.", "relaxation_energies": "Missed. 20 were too large by 0.17 eV on average (53% of the measured mean), as an offset and not a factor, and the other hybrids' were larger still. In GaN about 0.07 eV of that comes from how the measured ones are defined. Changes within a host were good to 28%, and those over 0.1 eV had the right sign in 96% of pairs. Ten phonon energies were 37% too low, largely as they leave out the ions beyond the cell.", "light": "Missed. All 16 energies were too low, by 0.45 eV on average (17%; DD-r²SCAN's missed by 12% and HISS's by 11%) and by up to 1.3 in ZnO, though changes over 0.2 eV within a host all had the right sign. Ten widths in GaN were within 11% on average, but their order was unreliable.", "cross_sections": "Missed badly. 30 of 44 got a value. The 16 that release under three times their relaxation energy were off by a median factor of 10, and by up to 10⁵. The other 14 were off by a median factor of about 6,000, and by up to 10¹⁰ or more, nearly all too low, as were all 7 at attractive centres.", "barriers": "Missed. The cross-sections' own had a value for only 11, which missed by 0.02 eV on average, or as much as their size. Of the 16 classical barriers on the curves, 8 were under 0.1 eV, and the rest were 0.12 to 2.3 eV. So a high barrier or a small cross-section here doesn't show that the real capture is slow."}, "known_error": "A random sample, of 69 levels of 25 defects, was repeated in HSE06 in a cell about twice as large, at one k-point. In gaps over 2 eV the levels moved by 0.3% of the gap on average, the relaxation energies by 1.5% of their mean and the barriers by 5% of theirs. In narrower gaps those were 1.3%, 7% and 27%, the last mostly in a few cases. Cross-sections typically moved under twofold, but at worst by over 10⁵ (in Ge). By the later, fuller set of those repeats, about one in nine distances between the minima, and one in seven Huang–Rhys factors, moved by 10% or more. Searching 26 crossings in all coordinates changed their barriers by about 20% of their mean, and lowered 5 by over 0.1 eV. In a small cell, VASP's HSE06 repeated 172 sums of the two relaxation energies to 0.3% of their mean in the wider gaps, and to 0.5% in the narrower. In one more it ended in another electronic state, and was 55% higher. A barrier that rests on an extended curve is rough. Searching 61 defects again, with three times the random moves, found a lower state at 7 of their 183 stable charges (4%).", "definitions": "Q is the mass-weighted distance along the straight line from the higher charge's minimum (x = 0) to the lower's (x = 1). A charge's relaxation energy is its energy at the other's structure above its own minimum. Its phonon energy is from the cell's curvature along Q about that minimum, and its Huang–Rhys factor counts the phonons in its relaxation. A barrier on the curves is the least classical energy at which the two states meet, with the carrier at its band's edge. Tunnelling or a crossing off the line can make a real activation energy far lower, and a repulsive centre's field adds to it. Marcus's is (released − λ)²/4λ, for the mean relaxation energy λ, where the two are within twofold. A capture is inverted if it releases more than the final charge's relaxation energy. Light's energies are vertical ones, between the level and that band's edge. They're given where they lie in the gap and both charges keep the carrier on the defect, and don't show that it glows. A width is at half height, for a Gaussian. It takes one vibration along the line for all those in the cell, and so is narrower than they would give wherever soft and stiff ones both take part. A cross-section is for direct capture by many phonons alone, into one final structure, and is the coefficient over √(3kT/m), with the density-of-states mass. It leaves out capture through excited or hydrogen-like states, other vibrations, Auger capture and light, so a real one can be far larger. The carrier is taken to be in its band, though many oxides trap holes by themselves. A host's atom between the sites, with an empty site beside it, has sometimes just swung aside by about 1 Å, with its bonds whole. A small v is a vacancy.", "notes_with_values_in_HSE06_unless_they_name_another_method": ["Some of these results are doubtful; see the notes after them."], "band_gap_eV": {"HSE06": 8.11, "DD-r²SCAN": 10.15, "HISS": 9.45, "r²SCAN": 7.15}, "level_above_valence_band_eV": {"HSE06": 2.27, "DD-r²SCAN": 3.35, "HISS": 2.81, "r²SCAN": 1.67}, "distance_between_the_minima_u½Å": {"HSE06": 1.46, "DD-r²SCAN": 1.55, "HISS": 1.55, "r²SCAN": 0.94}, "longest_move_of_an_atom_Å": {"HSE06": 0.15, "DD-r²SCAN": 0.16, "HISS": 0.16, "r²SCAN": 0.09}, "part_of_each_relaxation_energy_from_ions_beyond_the_cell_eV": 0.39, "states": [{"charge": -2, "net_spin_μB": 2, "structure_in_HSE06": "One Zn lies on a 6-fold site of Al, with 6 O at 1.92 to 2.20 Å. A 6-fold site of Al is empty, 3.62 Å from the Zn.", "relaxation_energy_eV": {"HSE06": 1.1, "DD-r²SCAN": 1.56, "HISS": 1.54, "r²SCAN": 0.67}, "phonon_energy_meV": {"HSE06": 62, "DD-r²SCAN": 65, "HISS": 65, "r²SCAN": 55}, "Huang_Rhys_factor": {"HSE06": 15.0, "DD-r²SCAN": 21.0, "HISS": 21.0, "r²SCAN": 8.8}}, {"charge": -3, "net_spin_μB": 1, "structure_in_HSE06": "One Zn lies on a 6-fold site of Al, with 6 O at 1.93 to 2.19 Å. A 6-fold site of Al is empty, 3.62 Å from the Zn.", "relaxation_energy_eV": {"HSE06": 1.44, "DD-r²SCAN": 1.69, "HISS": 1.69, "r²SCAN": 0.84}, "phonon_energy_meV": {"HSE06": 68, "DD-r²SCAN": 69, "HISS": 69, "r²SCAN": 70}, "Huang_Rhys_factor": {"HSE06": 19.0, "DD-r²SCAN": 22.0, "HISS": 22.0, "r²SCAN": 10.0}}], "electron_capture": {"reaction": "Zn_Al–v_Al(-2) + e⁻ → Zn_Al–v_Al(-3)", "centre": "repulsive", "energy_released_eV": {"HSE06": 5.84, "DD-r²SCAN": 6.8, "HISS": 6.64, "r²SCAN": 5.49}, "barrier_rests_on_an_extended_curve_in": "HSE06, DD-r²SCAN, HISS and r²SCAN", "barrier_on_the_curves_eV": {"HSE06": "over 2.5", "DD-r²SCAN": "over 2.5", "HISS": "over 2.5", "r²SCAN": "over 2.5"}, "Marcus's_barrier_eV": {"HSE06": "over 2.5", "DD-r²SCAN": "over 2.5", "HISS": "over 2.5", "r²SCAN": "over 2.5"}, "emitted_light_eV": {"HSE06": 4.4, "DD-r²SCAN": 5.11, "HISS": 4.94, "r²SCAN": 4.65}, "its_width_at_0_K_eV": {"HSE06": 0.7, "DD-r²SCAN": 0.84, "HISS": 0.84, "r²SCAN": 0.62}, "absorbed_light_that_frees_the_carrier_eV": {"HSE06": 6.94, "DD-r²SCAN": 8.36, "HISS": 8.18, "r²SCAN": 6.16}, "doubts_on_the_cross_section": "In HSE06 the capture releases over three times its relaxation energy, where one vibration gives far too little, and other routes usually take over.", "direct_multiphonon_cross_section_at_300_K_cm²": {"HSE06": "under 1e-24", "DD-r²SCAN": "under 1e-24", "HISS": "under 1e-24", "r²SCAN": "under 1e-24"}, "in_HSE06": {"coupling_eV_per_u½Å": 0.0067, "coupling_taken_at": "Zn_Al–v_Al(-3)", "Sommerfeld_factor_at_300_K": 0.00023}}, "hole_capture": {"reaction": "Zn_Al–v_Al(-3) + h⁺ → Zn_Al–v_Al(-2)", "centre": "attractive", "energy_released_eV": {"HSE06": 2.27, "DD-r²SCAN": 3.35, "HISS": 2.81, "r²SCAN": 1.67}, "barrier_rests_on_an_extended_curve_in": "HSE06, DD-r²SCAN and HISS", "barrier_on_the_curves_eV": {"HSE06": "0.3 to 0.6, by where the extension begins", "HISS": "0.2 to 0.4, by where the extension begins"}, "Marcus's_barrier_eV": {"HSE06": 0.2, "DD-r²SCAN": 0.46, "HISS": 0.22, "r²SCAN": 0.27}, "emitted_light_eV": {"HSE06": 1.18, "DD-r²SCAN": 1.79, "HISS": 1.27, "r²SCAN": 0.99}, "its_width_at_0_K_eV": {"HSE06": 0.55, "DD-r²SCAN": 0.7, "r²SCAN": 0.54}, "absorbed_light_that_frees_the_carrier_eV": {"HSE06": 3.72, "DD-r²SCAN": 5.03, "HISS": 4.5, "r²SCAN": 2.51}, "doubts_on_the_cross_section": "An attractive centre often captures much faster through its hydrogen-like states.", "direct_multiphonon_cross_section_at_300_K_cm²": {"DD-r²SCAN": 7.2e-19, "r²SCAN": 4.9e-17}, "in_HSE06": {"coupling_eV_per_u½Å": 0.014, "coupling_taken_at": "Zn_Al–v_Al(-2)", "Sommerfeld_factor_at_300_K": 46.0}}, "agreement_between_methods": {"the_level_lies": {"in the gap's lower half": "HSE06, DD-r²SCAN, HISS and r²SCAN"}, "the_lower_barrier_on_the_curves_is": {"the hole's": "DD-r²SCAN and r²SCAN"}, "the_electron's_capture_is": {"inverted": "HSE06, DD-r²SCAN, HISS and r²SCAN"}, "the_hole's_capture_is": {"inverted": "HSE06, DD-r²SCAN, HISS and r²SCAN"}, "range_of_λ_among_the_hybrids_as_percent_of_its_mean": 23}, "atoms_in_HSE06": {"orbital_that_takes_the_carrier": "By Löwdin's projections at x = 0.5 and one k-point, which can make like atoms differ, it has 63% on O6 (mostly p), 11% on O13 (mostly p) and 6% on O4 (mostly p), and 4% on the half of the atoms that is furthest from the defect.", "bonds_and_near_distances_that_change_most_Å_from_-2_to_-3": ["Al2–O12 1.908 → 2.036", "Al1–O14 1.873 → 1.997", "O6–Al1 1.933 → 1.814", "O6–Al2 1.869 → 1.756", "O6–Al3 1.926 → 1.830", "O13–Al4 1.893 → 1.801", "O6–O4 3.173 → 3.122", "O4–O9 4.059 → 4.098", "O6–O7 4.123 → 4.084"], "shortest_distances_between_a_vacancy's_neighbours_Å": ["O–O 2.66 → 2.67 (2.53 in the perfect crystal)", "O–O 2.69 → 2.68 (2.53 in the perfect crystal)", "O–O 2.69 → 2.70 (2.53 in the perfect crystal)", "O–O 2.78 → 2.80 (2.62 in the perfect crystal)", "O–O 2.81 → 2.81 (2.73 in the perfect crystal)", "O–O 2.82 → 2.82 (2.62 in the perfect crystal)"], "columns": "atom | place at x = 0, in Å from the defect's middle | move to x = 1, in Å | moments at x = 0 and 1, in μB | Bader charges likewise", "nearest_atoms": ["Zn1 | 1.20 -0.69 1.17 | 0.00 0.02 0.00 | 0.03 0.03 | 1.39 1.39", "O1 | 2.98 -0.80 1.88 | 0.00 -0.01 0.00 | 0.01 0.00 | -1.64 -1.64", "O2 | 0.17 -2.18 1.88 | 0.00 0.00 0.00 | 0.02 0.02 | -1.63 -1.64", "O3 | 0.39 0.95 1.84 | 0.01 -0.01 0.03 | 0.02 0.00 | -1.63 -1.64", "O4 | -2.96 0.55 -0.27 | -0.02 -0.01 0.00 | 0.03 0.01 | -1.68 -1.69", "O5 | -0.24 -0.85 -0.38 | 0.01 -0.02 0.00 | 0.72 0.73 | -1.01 -1.00", "O6 | -0.37 2.39 -0.30 | -0.05 -0.06 0.03 | 0.73 0.00 | -1.05 -1.70", "O7 | -1.94 -0.66 -2.60 | 0.00 -0.01 -0.01 | 0.03 0.02 | -1.69 -1.69", "O8 | -1.97 2.03 -2.62 | 0.00 -0.01 -0.01 | 0.01 0.00 | -1.70 -1.71", "O9 | 0.36 0.69 -2.60 | 0.01 -0.01 -0.02 | 0.02 0.01 | -1.69 -1.70", "O10 | 1.93 -1.96 -0.41 | 0.00 0.00 0.00 | 0.11 0.11 | -1.59 -1.60", "O11 | 1.93 0.65 -0.41 | -0.01 -0.01 -0.01 | 0.00 0.00 | -1.68 -1.68", "Al1 | -1.25 3.36 -1.72 | 0.05 -0.11 0.09 | 0.01 0.00 | 2.59 2.59", "Al2 | 1.26 2.03 0.54 | -0.12 0.01 -0.08 | 0.01 0.00 | 2.59 2.59", "O12 | 2.66 2.07 1.84 | -0.01 -0.01 -0.01 | 0.00 0.00 | -1.73 -1.73", "Al3 | -1.21 3.47 1.05 | 0.06 -0.02 -0.07 | 0.01 0.00 | 2.58 2.58", "O13 | -0.46 4.68 -0.33 | -0.01 0.10 0.01 | 0.12 0.00 | -1.63 -1.72", "O14 | -2.13 4.82 -2.50 | 0.00 -0.02 0.01 | 0.00 0.00 | -1.73 -1.72", "Al4 | -1.20 6.20 0.53 | 0.00 0.01 -0.01 | 0.01 0.00 | 2.58 2.58"]}, "curves_in_HSE06": {"columns": "x | Q in u½Å | the cell's energy in eV above its own minimum, of Zn_Al–v_Al(-2) | of Zn_Al–v_Al(-3). Brackets mark a point that the curve leaves out, as one charge's electrons are changing their state there or before it, and a dash one that wasn't obtained.", "points": ["-1.57 | -2.29 | 2.607 | –", "-1.16 | -1.70 | 1.405 | –", "-0.77 | -1.12 | 0.606 | (2.347)", "-0.39 | -0.57 | 0.151 | (1.700)", "0.00 | 0.00 | 0.000 | 1.049", "0.25 | 0.37 | 0.060 | 0.629", "0.50 | 0.73 | 0.226 | 0.287", "0.75 | 1.10 | 0.459 | 0.073", "1.00 | 1.46 | 0.700 | 0.000", "1.35 | 1.97 | (1.020) | 0.146", "1.70 | 2.49 | – | 0.607", "2.06 | 3.02 | – | 1.408", "2.43 | 3.56 | – | 2.610"]}, "host_crystal": {"primitive_cell_Å": ["-4.7596 0.0000 0.0000", "2.3798 -4.1219 0.0000", "-2.3798 1.3740 4.3321"], "supercell_matrix": [[-2, -3, -1], [0, 2, -1], [3, 0, -1]], "nearest_image_Å": 12.7, "means_over_directions_in_r²SCAN": {"optical_permittivity": 3.1, "static_permittivity": 10.1, "mean_longitudinal_optical_phonon_meV": 108}, "masses_of_one_band_and_valley_in_HSE06": {"electron": {"density_of_states": 0.38, "harmonic_mean": 0.38}, "hole": {"density_of_states": 2.1, "harmonic_mean": 0.9}}}, "notes_on_the_results": {"notes_with_values_in_HSE06_unless_they_name_another_method": ["This Zn_Al–v_Al(-3) lies 0.31 eV above the lowest that was found at that charge, and so is metastable. The level between the two charges' lowest states is at 1.96 eV from the valence band's edge.", "In the search for starts this pair at -3 lay above its separated parts at every Fermi level, so there it isn't bound, and would last only while they can't move.", "In HISS the range of the hole's barrier includes an extension from a point at which two orbitals seem to mix, which tends to be too high.", "In HISS the carrier changes its orbital on the defect between the minima. The curves keep to one orbital, so barriers beyond that change are less sure.", "In r²SCAN the carrier moves to other atoms on the way to the valence band, and the curves follow it. Its first orbital might give a lower barrier."]}, "run_times": ["HSE06 relaxation and search for lower electronic states in our DFT code, 4 runs (189 atoms): 24 to 45 s each on one H100.", "HSE06 in our DFT code: both charges' relaxations, the points of both curves, and the searches for lower electronic states (189 atoms): 195 s on one H100.", "HSE06 relaxation of the perfect supercell, and band edges in the primitive cell, in our DFT code (190 atoms): 22 s on one H200.", "HSE06 electron–phonon couplings with the band edges in our DFT code (189 atoms): 157 s on one H100.", "DD-r²SCAN in our DFT code: both charges' relaxations, the points of both curves, and the searches for lower electronic states (189 atoms): 258 s on one H100.", "DD-r²SCAN relaxation of the perfect supercell, and band edges in the primitive cell, in our DFT code (190 atoms): 14 s on one H200.", "HISS in our DFT code: both charges' relaxations, the points of both curves, and the searches for lower electronic states (189 atoms): 267 s on one H100.", "HISS relaxation of the perfect supercell, and band edges in the primitive cell, in our DFT code (190 atoms): 28 s on one H200.", "r²SCAN in our DFT code: both charges' relaxations, the points of both curves, and the searches for lower electronic states (189 atoms): 940 s on 32 vCPUs (Intel Xeon 6975P-C).", "r²SCAN relaxation of the perfect supercell, and band edges in the primitive cell, in our DFT code (190 atoms): 12 s on 32 vCPUs (AMD EPYC)."]}